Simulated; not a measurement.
{"formula": "Mg2Ga2SeS4", "space_group": "P-3m1", "property": "point defect", "of": {"defect": "S on Se's site"}, "method": {"name": "HSE06 supercell at one k-point, with the atoms held where r²SCAN+rVV10 left them after a search in PBEsol, and corrected for its size", "program": "VASP 6.6.1, with our DFT code for the band gap and the permittivities, and pydefect 0.10.1 for the correction", "known_error": "This sort of defect wasn't checked systematically, but donors' levels deeper than 0.1 eV were 0.3 eV from measured ones on average, and anion vacancies' 0.5 eV."}, "notes": ["Charges from +2 to −2 were calculated, in a supercell of 63 atoms whose images lie 9.9 Å apart. There, at one mean-value k-point, away from Γ, VASP relaxed 16 defect structures with PBEsol, and then, with r²SCAN+rVV10, the best at each charge that the defect held. A relaxation stops, often at its first step in the second functional, once it is predicted to gain under 4 meV more in the first or 8 meV in the second, and that gain is counted. One that runs out of steps may have up to 50 meV left. The size correction (after Kumagai and Oba) uses a static permittivity of 7.3 to 10.8 by axis.", "An electron that might trap itself beside it wasn't sought. Only the nearest neighbours are listed, so longer bonds may be left out."], "caution": "The crystal's structure or ground state is in some doubt; see the notes after the results.", "structure": {"cell": {"a": 3.734, "c": 15.343}, "sites": [["Mg", "2d", "1/3", "2/3", 0.1056], ["Ga", "2d", "1/3", "2/3", 0.6661], ["Se", "1a", 0, 0, 0], ["S", "2d", "1/3", "2/3", 0.3971], ["S", "2d", "1/3", "2/3", 0.8084]], "relaxed_in": "r²SCAN+rVV10", "starting_structure": "a calculated one, made by putting other elements into a structure from the Materials Project or the Crystallography Open Database and relaxing it with the learned potential PET-OMat"}, "values": {"host_band_gap_eV": 1.34, "stable_charges": [0], "transition_levels": []}, "ground_state": {"method": "r²SCAN+rVV10", "program": "our DFT code", "energy_above_hull_meV_per_atom": 42, "magnetic_order": "none"}, "notes_on_the_results": {"notes": ["VASP then ran HSE06 on two of the defect's structures and on the perfect cell, with the atoms held. Those are the states that were stable in r²SCAN or might become so, and the hybrid hasn't tested any other charge. The valence-band top is the perfect cell's highest level, moved by r²SCAN's step from its k-point to the true top, and the gap of 1.3 eV is HSE06's by our DFT code.", "The defect is neutral at every Fermi level, with no level found in the gap. No positive state was found to be stable in the gap (though the crossing (+1/0) lies only 0.12 eV inside the valence band). No negative state was found to be stable in the gap.", "Counting from the valence-band top, the study from r²SCAN+rVV10's energies, in the same gap, has no level in the gap.", "At a charge of 0, it has 6 Mg at 2.62 Å, where Se had 6 Mg at 2.70 Å.", "The remaining notes are on the crystal's structure and ground state.", "At its size, the gap in r²SCAN+rVV10 is typically 20 to 40% too narrow, by our tests, and can be under half the real one."]}, "run_times": {"this_property": ["Our DFT code, r²SCAN single point (9 atoms, 72 k-points): 4 s on 4 vCPUs (Intel Xeon 6975P-C).", "Our DFT code, r²SCAN single point (9 atoms, 300 k-points): 3 s on 16 vCPUs (AMD EPYC).", "Our DFT code, r²SCAN single point with band energies, 3 runs (9 atoms, 144 k-points): from 10 s (bands at 4 k-points) to 38 s (bands at 95 k-points) on 4 vCPUs, summing to 61 s.", "Our DFT code, HSE06 single point (9 atoms, 98 k-points): 23 s on 16 vCPUs (Intel Xeon).", "Our DFT code, r²SCAN DFPT Γ-point phonons, permittivity and Born charges with their ground state (9 atoms, 144 k-points, 432-point k-mesh for the density and further k-points of its own for the field's response): 3.1 min on 4 vCPUs (Intel Xeon 6975P-C).", "pydefect, finite-size charge corrections, 17 runs: 1 to 3 s each on 4 vCPUs, summing to 34 s.", "Its runs, timed or not, include those on the perfect crystal, and the semilocal search for the defect's structures."]}}